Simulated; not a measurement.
{"formula": "BaSi6ON8", "space_group": "Imm2", "property": "Seebeck coefficient against doping and temperature", "of": {"carriers": "electrons"}, "method": {"name": "Boltzmann equation at a constant relaxation time, on r²SCAN's bands with spin–orbit coupling", "program": "The DFT code and BoltzTraP2 26.3.1"}, "notes": ["BoltzTraP2 interpolated the bands from 186 k-points that symmetry leaves distinct, and misses further points near the edges by about 1 meV.", "Each mass is that of one parabolic band with as many electrons and the same conductivity or Seebeck coefficient.", "The values without an axis are for grains of all orientations side by side.", "While one sign of carrier conducts, the coefficient depends on how the relaxation time changes with energy, and not on its length. The second set of values has scattering in proportion to the density of states, which in doped crystals missed measurements by more, nearly always falling short, and sometimes had the wrong sign.", "The highest power factor is sought among the dopings of 10¹⁷ to 10²¹ per cm³ that give the coefficient the carriers' own sign, and leave the Fermi level within 0.5 eV of the gap.", "Doping only moves the Fermi level in the static crystal's bands, which is crude at 10²¹ per cm³. Phonon drag and polarons are left out, and whether the crystal can be so doped or so heated isn't calculated.", "The remaining notes are on the crystal's structure and ground state.", "The gap in r²SCAN is typically 20 to 30% too narrow, by our tests."], "caution": "Some of these results are doubtful; see the notes after them.", "values": {"net_doping_per_cm3": [1e+18, 1e+19, 1e+20, 1e+21], "seebeck_coefficient_microvolt_per_K": {"300 K": [-590, -394, -214, -97], "600 K": [-714, -516, -322, -146], "900 K": [-760, -562, -364, -172]}, "seebeck_coefficient_with_scattering_by_density_of_states_microvolt_per_K": {"300 K": [-504, -307, -124, -45], "600 K": [-624, -426, -235, -100], "900 K": [-698, -500, -305, -139]}, "seebeck_coefficient_by_axis_microvolt_per_K": {"a": {"300 K": [-580, -384, -207, -114], "600 K": [-726, -528, -336, -166], "900 K": [-778, -580, -383, -191]}, "b": {"300 K": [-582, -386, -204, -91], "600 K": [-704, -506, -312, -140], "900 K": [-752, -554, -357, -166]}, "c": {"300 K": [-607, -411, -230, -93], "600 K": [-716, -518, -323, -138], "900 K": [-755, -557, -359, -164]}}, "conductivity_over_relaxation_time_1e18_per_ohm_m_s": {"300 K": [0.028, 0.27, 2.6, 20], "600 K": [0.021, 0.21, 2.1, 18], "900 K": [0.018, 0.18, 1.8, 16]}, "conductivity_over_relaxation_time_by_axis_1e18_per_ohm_m_s": {"a": {"300 K": [0.019, 0.19, 1.8, 13], "600 K": [0.015, 0.15, 1.5, 14], "900 K": [0.014, 0.14, 1.4, 13]}, "b": {"300 K": [0.036, 0.36, 3.3, 22], "600 K": [0.025, 0.25, 2.5, 20], "900 K": [0.021, 0.21, 2.0, 18]}, "c": {"300 K": [0.028, 0.28, 2.7, 24], "600 K": [0.023, 0.23, 2.3, 20], "900 K": [0.02, 0.2, 1.9, 18]}}, "fermi_level_above_the_conduction_band_bottom_eV": {"300 K": [-0.11, -0.05, 0.02, 0.12], "600 K": [-0.29, -0.17, -0.05, 0.1], "900 K": [-0.5, -0.32, -0.14, 0.07]}, "conductivity_mass_in_electron_masses": {"300 K": [1.0, 1.0, 1.1, 1.4], "600 K": [1.3, 1.3, 1.4, 1.6], "900 K": [1.6, 1.6, 1.6, 1.7]}, "seebeck_mass_in_electron_masses": {"300 K": [2.1, 2.1, 2.3, 3.5], "600 K": [2.8, 2.8, 2.8, 2.9], "900 K": [2.6, 2.6, 2.6, 2.5]}, "highest_power_factor_over_relaxation_time_1e10_W_per_m_K2_s": {"300 K": 19, "600 K": 39, "900 K": 48}, "doping_at_that_power_factor_per_cm3": {"300 K": 8e+20, "600 K": 8e+20, "900 K": 9e+20}, "seebeck_coefficient_at_that_power_factor_microvolt_per_K": {"300 K": -108, "600 K": -160, "900 K": -182}, "gap_of_these_bands_eV": 4.8}, "structure": {"cell": {"a": 8.12, "b": 9.717, "c": 4.841}, "sites": [["Ba", "2a", 0, 0, 0], ["Si", "4d", 0, 0.339, 0.4615], ["Si", "8e", 0.1959, 0.3406, 0.9653], ["O", "2b", 0, 0.5, 0.379], ["N", "4c", 0.2282, 0, 0.4356], ["N", "4d", 0, 0.3121, 0.8111], ["N", "8e", 0.1747, 0.2776, 0.3037]], "relaxed_in": "r²SCAN", "starting_structure": "a calculated one from the Materials Project"}, "ground_state": {"method": "r²SCAN", "program": "dft", "energy_above_hull_meV_per_atom": 0, "magnetic_order": "none"}, "notes_on_the_results": {"notes": ["The bands have a gap of 4.80 eV, against a gap of 4.79 eV without spin–orbit coupling.", "Within 0.3 eV of their bottom, the conduction bands have minima at the zone-boundary point k = (0.5, 0, 0.5) (2 valleys), at a point near k = (0, 0.48, 0) (2 valleys, with one spin, 0.08 eV higher), at a point near k = (0, 0.48, 0) (2 valleys, with one spin, 0.11 eV higher) and at Γ (one valley, with one spin, 0.25 eV higher). Here k is in the reciprocal axes of the conventional cell. Valleys with a barrier of under 15 meV between them count as one. Where the coupling parts the spins, a valley that is named for a point may lie beside it."], "on_the_method": {"known_error": "In our only tests with gaps over 1 eV in r²SCAN, on three oxides and TiCoSb, whose gaps reach 2.2 eV, it fell short of all 14 measured coefficients, typically by a third."}}, "run_times": {"this_property": ["r²SCAN+SOC single point with band energies, 2 runs (16 atoms, 45 k-points): 23 s (bands at 51 k-points) and 62 s (bands at 175 k-points) on 16 vCPUs (AMD EPYC).", "BoltzTraP2, band interpolation and Boltzmann transport (16 atoms, 18 bands, 186 irreducible k-points): 5 s on 4 vCPUs (AMD EPYC).", "BoltzTraP2, band interpolation and search for valleys (16 atoms, 18 bands, 186 irreducible k-points): 2 s on 4 vCPUs (AMD EPYC).", "Together these used 23 vCPU-minutes."]}}